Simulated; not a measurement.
{"material": "amorphous Ge₃₀Sb₁₆Te₄₈Se₆", "family": "selector and phase-change alloys", "design": {"base": "Te", "second": "Sb", "second_percent": 16, "third": "Ge", "third_percent": 30, "fourth": "Se", "fourth_percent": 6}, "nominal_atomic_percent": {"Ge": 30.0, "Sb": 16.0, "Se": 6.0, "Te": 48.0}, "method": "One cell of this glass, which learned potentials quenched from the melt and DFT then relaxed. One cell's values scatter about the glass's. The melts were cooled under a load, which was chosen to bring six trial glasses near their measured densities. So fast a quench leaves more disorder than a real glass has, and the composition may really crystallise or unmix. VASP then calculated the cells in r²SCAN+rVV10 at one k-point, without spin. A cell counts as relaxed if no force is over 0.15 eV/Å. A learned potential proposes how the ions follow a strain or a field, and directions in which it slides are pinned. That can leave one cell's modulus a fifth too high. The moduli are Voigt's averages, an upper bound. Neighbours are counted within 0.4 Å of the sum of their covalent radii but not across four-membered rings, and their means are over the atoms. The mean bond length averages each kind of bond's median. The formation energy is from the elements' crystals and molecules, whose runs had their own cutoff and k-meshes, with no correction. The electrons' responses are plain r²SCAN's. The spectrum is of independent electrons on a finer mesh, with the empty bands raised by HSE06's shift. Tauc's line is fitted where α is 100,000 to 400,000 per cm. The index is at 1550 nm, from that spectrum alone. The index leaves out the defects' absorption, below the Tauc gap or under 0.25 eV in r²SCAN. A nearly gapless cell's index can be a fifth from the others'.", "check_against_measurements": {"summary": "Against measurements on chalcogenide films and glasses, this method's mean error, and its root-mean-square error in a change, were: density 3% low and 4% (32 cases, and 1 with no value); Young's modulus 14% low and 20% (32 cases); index 7% high and 11% (18 cases); dielectric constant κ 4% high and 24% (8 cases, and 2 with no value); Tauc gap 22% low and 29% (27 cases). Over amorphous materials of all sorts, they were 1% high and 2% for 50 bond lengths, and 1% high and 13% for 53 coordination numbers. Between like materials the Tauc gap did no better than predicting no change. There were too few cases to judge dielectric constant κ. No formation energy or thermal conductivity was compared.", "properties": {"density": {"bar": "met", "least_change_taken_as_resolved": "10%"}, "Young's modulus": {"bar": "missed, with an error in a change of 20%, against a bar of 13% and 44% for predicting no change", "least_change_taken_as_resolved": "22%"}, "refractive index": {"bar": "missed, with an error in a change of 11%, against a bar of 3.5% and 22% for predicting no change", "least_change_taken_as_resolved": "13%"}, "mean bond length": {"bar": "missed, with an error in a change of 2.7% among films, against a bar of 2% and 22% for predicting no change", "least_change_taken_as_resolved": "4%"}, "mean coordination number": {"bar": "missed, with an error in a change of 13% (15% among films), against a bar of 10% and 69% for predicting no change", "least_change_taken_as_resolved": "17%"}}, "failed": {"Tauc gap, between like materials": "an error in a change of 29%, against a bar of 9% and 24% for predicting no change"}}, "atoms_in_the_cell": {"Ge": 30, "Sb": 16, "Se": 6, "Te": 48}, "density_g_per_cm3": 5.619, "youngs_modulus_gpa": 27.256, "mean_coordination": 2.8, "mean_bond_length_angstrom": 2.743, "formation_energy_ev_per_atom": 0.019, "bulk_modulus_gpa": 19.681, "shear_modulus_gpa": 10.738, "failures": [], "structure_from_the_learned_potential": {"cubic_cell_side_angstrom": 14.552, "positions_angstrom": {"Ge": [[8.894, 12.597, 1.544], [7.087, 0.935, 11.353], [12.974, 0.222, 12.255], [7.058, 7.198, 5.315], [13.202, 0.803, 8.027], [0.19, 9.333, 12.608], [9.537, 9.247, 11.633], [0.314, 5.003, 6.975], [6.953, 13.81, 0.443], [12.711, 4.148, 14.321], [5.733, 5.781, 9.257], [9.022, 9.5, 7.423], [2.255, 6.941, 10.715], [7.399, 1.756, 1.006], [2.858, 7.755, 2.311], [6.146, 6.385, 3.103], [9.864, 12.948, 5.089], [3.375, 14.541, 0.932], [4.796, 9.347, 7.986], [10.884, 11.32, 0.581], [12.384, 7.609, 7.035], [1.916, 5.251, 4.981], [5.585, 3.963, 3.627], [8.839, 8.622, 2.379], [7.655, 6.505, 13.491], [4.753, 4.04, 10.944], [6.12, 9.425, 10.103], [12.597, 6.442, 10.837], [7.125, 0.406, 3.765], [11.946, 0.832, 1.146]], "Sb": [[1.144, 3.98, 2.755], [14.132, 12.308, 12.885], [0.68, 3.448, 11.698], [10.112, 3.509, 11.843], [11.201, 4.156, 3.552], [2.472, 0.383, 7.392], [0.005, 12.24, 9.975], [10.018, 4.682, 7.965], [3.231, 0.24, 11.643], [2.671, 10.923, 7.575], [7.94, 1.615, 7.699], [12.248, 9.53, 5.095], [12.63, 1.672, 4.18], [1.061, 11.362, 3.789], [3.806, 14.437, 4.801], [4.87, 9.547, 12.51]], "Se": [[6.261, 9.355, 6.065], [12.668, 5.48, 5.983], [8.417, 4.22, 9.969], [9.575, 14.496, 2.918], [3.227, 7.262, 4.618], [7.291, 7.364, 10.172]], "Te": [[2.985, 2.705, 13.215], [13.335, 5.503, 2.141], [7.771, 9.258, 13.692], [11.24, 11.124, 7.209], [0.471, 9.229, 5.546], [3.862, 3.528, 5.577], [10.961, 0.991, 6.386], [0.751, 0.679, 10.363], [2.637, 5.538, 0.973], [4.324, 6.76, 12.566], [0.207, 13.341, 6.812], [7.199, 2.914, 13.058], [1.64, 0.088, 2.992], [11.323, 8.919, 1.434], [3.693, 7.038, 8.12], [5.031, 12.541, 1.677], [12.029, 13.457, 9.786], [7.06, 5.201, 7.002], [0.236, 2.503, 5.97], [7.902, 2.943, 4.44], [13.054, 9.537, 10.441], [4.86, 2.444, 1.628], [13.14, 12.519, 1.304], [5.276, 8.536, 1.873], [10.449, 3.143, 0.999], [0.139, 6.312, 12.67], [2.38, 4.172, 9.538], [4.09, 13.026, 8.811], [8.16, 11.168, 3.592], [9.246, 0.499, 9.994], [14.407, 7.516, 8.792], [9.576, 7.581, 4.851], [10.965, 11.418, 12.511], [2.31, 12.816, 13.528], [6.395, 13.236, 12.483], [10.493, 0.14, 13.543], [7.248, 13.781, 6.322], [10.404, 7.403, 8.779], [2.287, 9.823, 10.952], [1.244, 9.626, 1.505], [5.418, 1.739, 9.438], [14.22, 1.768, 14.53], [8.188, 10.972, 9.793], [12.334, 3.832, 9.813], [3.76, 11.518, 4.93], [10.401, 6.16, 12.974], [12.479, 12.434, 4.047], [8.254, 5.848, 1.607]]}}, "structure_relaxed_by_dft": {"cubic_cell_side_angstrom": 14.689, "positions_angstrom": {"Ge": [[9.056, 12.852, 1.67], [7.174, 0.96, 11.507], [13.249, 0.018, 12.249], [7.097, 7.218, 5.393], [13.354, 0.777, 8.102], [0.162, 9.332, 12.458], [9.548, 9.279, 11.813], [0.242, 5.144, 6.926], [7.089, 14.073, 0.497], [12.805, 4.167, 14.428], [5.815, 5.8, 9.37], [8.926, 9.385, 7.591], [2.36, 7.029, 10.761], [7.528, 1.902, 1.056], [2.925, 7.729, 2.285], [6.281, 6.367, 3.14], [9.96, 13.182, 5.176], [3.457, 14.674, 0.938], [4.862, 9.385, 8.063], [11.026, 11.521, 0.637], [12.512, 7.815, 7.041], [1.906, 5.346, 4.993], [5.62, 3.976, 3.682], [8.837, 8.741, 2.478], [7.774, 6.58, 13.713], [4.825, 4.06, 11.067], [6.115, 9.478, 10.242], [12.882, 6.554, 10.829], [7.187, 0.466, 3.831], [12.126, 0.816, 1.068]], "Sb": [[1.101, 3.987, 2.8], [14.187, 12.238, 13.016], [0.887, 3.443, 11.918], [10.336, 3.791, 12.13], [11.355, 4.292, 3.604], [2.547, 0.333, 7.409], [14.647, 12.152, 9.767], [10.158, 4.763, 8.167], [3.185, 0.044, 11.828], [2.655, 10.884, 7.585], [7.87, 1.626, 7.84], [12.082, 10.043, 4.88], [12.755, 1.794, 4.383], [0.992, 11.363, 3.612], [3.834, 14.438, 4.808], [4.871, 9.542, 12.678]], "Se": [[6.251, 9.438, 6.08], [12.732, 5.564, 6.042], [8.604, 4.22, 10.187], [9.647, 0.124, 3.041], [3.146, 7.371, 4.63], [7.307, 7.428, 10.322]], "Te": [[3.161, 2.492, 13.373], [13.486, 5.577, 2.124], [7.742, 9.368, 13.854], [10.932, 11.212, 7.261], [0.124, 9.449, 5.487], [3.863, 3.609, 5.59], [11.067, 1.152, 6.574], [0.782, 0.826, 10.448], [2.634, 5.474, 1.003], [4.384, 6.764, 12.73], [0.222, 13.458, 6.862], [7.309, 2.98, 13.213], [1.735, 0.117, 2.999], [11.369, 9.11, 1.569], [3.803, 7.038, 8.142], [5.175, 12.79, 1.757], [12.198, 13.538, 9.904], [7.217, 5.237, 7.166], [0.217, 2.531, 6.114], [7.913, 2.977, 4.555], [13.211, 9.66, 10.25], [4.962, 2.487, 1.651], [13.425, 12.57, 1.109], [5.378, 8.489, 1.892], [10.637, 3.145, 1.083], [0.203, 6.509, 12.784], [2.455, 4.219, 9.678], [4.048, 13.03, 8.78], [8.36, 11.334, 3.685], [9.158, 0.291, 9.992], [14.657, 7.328, 8.761], [9.612, 7.736, 4.973], [11.014, 11.477, 12.706], [2.246, 12.84, 13.768], [6.457, 13.431, 12.702], [10.858, 0.381, 13.419], [7.325, 13.969, 6.362], [10.6, 7.457, 8.943], [2.343, 9.926, 10.996], [1.289, 9.546, 1.411], [5.433, 1.705, 9.596], [14.361, 1.796, 14.576], [8.194, 11.005, 9.952], [12.519, 3.934, 10.049], [3.644, 11.502, 4.869], [10.53, 6.446, 13.208], [12.484, 12.723, 4.017], [8.409, 5.869, 1.669]]}}, "run_times": ["melt and quench on a learned NEP in LAMMPS, and an anneal on PET-MAD-S 1.6, 6 runs (100 atoms): 755 to 1,022 s each on 4 vCPUs (Intel Xeon).", "r²SCAN+rVV10 relaxation in VASP, 6 runs (100 atoms): 658 to 2,408 s each on 16 vCPUs (AMD EPYC, Intel Xeon).", "r²SCAN response to a field in VASP, with no result, 2 runs: 84 to 155 s each on 16 vCPUs (AMD EPYC).", "r²SCAN+rVV10 elastic constants in VASP, 6 runs (100 atoms): 660 to 1,759 s each on 16 vCPUs (AMD EPYC, Intel Xeon).", "HSE06 levels in VASP, 4 runs (100 atoms): 155 to 289 s each on 16 vCPUs (AMD EPYC, Intel Xeon).", "r²SCAN optical spectrum in VASP, 4 runs (100 atoms): 432 to 1,335 s each on 16 vCPUs (AMD EPYC, Intel Xeon).", "r²SCAN response to a field in VASP, 2 runs (100 atoms): 1,760 to 3,249 s each on 16 vCPUs (AMD EPYC, Intel Xeon).", "r²SCAN+rVV10 force constants in VASP, 2 runs (100 atoms): 507 to 572 s each on 16 vCPUs (AMD EPYC, Intel Xeon)."]}